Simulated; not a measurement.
{"formula": "MoTaB", "space_group": "I4/mcm", "property": "random alloy", "of": {"alloy": "(Mo1-xTax)2B", "x": 0.5}, "method": {"name": "r²SCAN on a special quasirandom cell of 48 atoms, at 0 K and without the entropy of mixing", "program": "The DFT code, and icet 4.0 for the arrangement", "known_error": "We have no test on such alloys, and in our tests on eight alloys of two metals, the mixing energy missed the measured or fitted one by 17 meV per atom on average, and by 48 in Cu–Au."}, "notes": ["Neither end member was found to have moments, and the cell was calculated without spin.", "The formation energy is relative to bcc Ta, bcc Mo and α-rhombohedral B."], "caution": "Some of these results are doubtful; see the notes after them.", "values": {"mixing_energy_meV_per_atom": -37.5, "interaction_parameter_eV_per_shared_site": -0.225, "formation_energy_eV_per_atom": -0.494, "density_g_per_cm3": 12.41, "volume_Å3_per_atom": 12.84, "volume_above_vegards_law_percent": -0.1}, "structure": {"cell": {"a": 5.636, "c": 4.849}, "sites": [[{"Mo": 0.5, "Ta": 0.5}, "8h", 0.1705, 0.6705, 0], ["B", "4a", 0, 0, 0.25]], "relaxed_in": "r²SCAN", "starting_structure": "one between the relaxed Mo2B and Ta2B, both begun in the structure of Mo2B, which is a measured one from the Crystallography Open Database"}, "ground_state": {"method": "r²SCAN", "program": "dft", "energy_above_hull_meV_per_atom": 147}, "notes_on_the_results": {"notes": ["The cell didn't keep the structure that is given, since the atoms of one kind of site moved 0.22 Å together, so its values are those of a distorted form.", "By a learned potential, Mo2B would distort in this structure and gain 10 meV per atom. Its energy and volume leave that out, while the alloy's cell was free to distort, so the mixing energy may be too low, and the departure from Vegard's law may be the distortion's.", "By a learned potential, Ta2B would distort in this structure and gain 28 meV per atom. Its energy and volume leave that out, while the alloy's cell was free to distort, so the mixing energy may be too low, and the departure from Vegard's law may be the distortion's.", "Among measured and predicted phases the hull is of Ta2MoB2 (P4/mbm) and Mo, and lies 185 meV per atom below the end members in this structure, from which the mixing energy is taken.", "The mixing energy takes the end members on the cell's own k-points, and would be −37.2 meV per atom with them on their usual meshes. In our tests on small cells of metals, the k-points left errors of up to 4 meV per atom in the mixing energy.", "The structure is the supercell's average, in Mo2B's symmetry, and the atoms lie up to 0.26 Å from its sites. A learned potential took the relaxation's first steps, and DFT finished it.", "Another structure of this formula, one from Alexandria in space group Cmcm, lies 105 meV per atom below the crystal. That structure has a formation energy of −0.599 eV per atom and 12.8 Å³ per atom, and is listed with 6 atoms in its primitive cell. On its own mesh of k-points, that structure's gap is zero in r²SCAN."]}, "run_times": {"this_property": ["r²SCAN single point, 11 runs: from 4 s (6 atoms, 8×8×8 k-mesh, light settings) to 12 s (12 atoms, 256 k-points, spin-polarised, light settings) on 4 vCPUs (AMD EPYC), summing to 82 s.", "r²SCAN relaxation (6 atoms, 8×8×8 k-mesh, 5 steps): 7 s on 4 vCPUs (AMD EPYC).", "r²SCAN relaxation (6 atoms, 11×11×11 k-mesh, 4 steps): 6 s on 16 vCPUs (AMD EPYC).", "r²SCAN single point with band energies (6 atoms, 9×9×9 k-mesh, bands at 248 k-points): 8 s on 4 vCPUs (AMD EPYC).", "The learned potential PET-MAD, first guess at the structure, which DFT may not use (6 atoms): 11 s on 4 vCPUs (AMD EPYC).", "r²SCAN single point, 7 runs (6 atoms): from 5 s (360 k-points, light settings) to 30 s (1,440 k-points) on 4 vCPUs (Intel Xeon), summing to 98 s.", "r²SCAN single point (48 atoms, 180 k-points): 2.9 min on 16 vCPUs (Intel Xeon).", "r²SCAN relaxation (6 atoms, 8×8×8 k-mesh, 5 steps): 13 s on 4 vCPUs (Intel Xeon).", "r²SCAN relaxation, 2 runs: 8 s (6 atoms, 1,008 k-points, 4 steps) and 80 s (48 atoms, 4×4×4 k-mesh, 6 steps) on 16 vCPUs.", "r²SCAN single point with band energies (6 atoms, 8×8×8 k-mesh, bands at 248 k-points): 15 s on 4 vCPUs (Intel Xeon).", "The learned potential PET-MAD, relaxations of the shaken end members, with the choice of their supercell (48 atoms): 50 s on 4 vCPUs (AMD EPYC).", "icet and the learned potential PET-MAD, search for a special quasirandom structure, and its relaxation to start DFT from (48 atoms): 41 s on 4 vCPUs (AMD EPYC).", "Together these used 92 vCPU-minutes.", "Its runs, timed or not, include those on its pure end members."]}}